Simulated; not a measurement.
{"formula": "SrAu2Sb2", "space_group": "P2_1/m", "property": "plasma frequency and Fermi velocity", "method": {"name": "r²SCAN+rVV10", "program": "The DFT code and BoltzTraP2 26.3.1", "known_error": "In our tests on 28 metals, its plasma frequencies missed the measured ones by 13% in the median and were mostly too high, most of all in the magnets Fe and FeSn, at 1.7 and 2.6 times the measured."}, "notes": ["BoltzTraP2 interpolated the bands from 4710 irreducible k-points. The sums over the Fermi surface are at 300 K, without spin–orbit coupling. The plasma frequency is Drude's, unscreened. All electrons are taken to have one mean free path λ, which isn't calculated. Correlations that make electrons heavier are left out."], "structure": {"cell": {"a": 4.868, "b": 4.617, "c": 11.288, "beta": 91.14}, "sites": [["Sr", "2e", 0.2184, 0.25, 0.2408], ["Au", "2e", 0.2389, 0.25, 0.6419], ["Au", "2e", 0.8226, 0.25, 0.003], ["Sb", "2e", 0.3219, 0.25, 0.8749], ["Sb", "2e", 0.7444, 0.25, 0.5037]], "relaxed_in": "r²SCAN+rVV10", "starting_structure": "a calculated one, made by putting other elements into a structure from the Materials Project or the Crystallography Open Database and relaxing it with the learned potential PET-OMat"}, "values": {"plasma_frequency_eV": 3.9, "rms_fermi_velocity_1e5_m_per_s": 7.38, "resistivity_times_mean_free_path_1e-16_ohm_m2": 26.2, "lowest_plasma_frequency_eV": 2.27, "highest_plasma_frequency_eV": 4.59, "resistivity_times_mean_free_path_along_best_axis_1e-16_ohm_m2": 20.2, "resistivity_times_mean_free_path_along_worst_axis_1e-16_ohm_m2": 61.2}, "ground_state": {"method": "r²SCAN+rVV10", "program": "dft", "energy_above_hull_meV_per_atom": 43, "magnetic_order": "none"}, "notes_on_the_results": {"notes": ["The plasma frequency is 4.59 eV along a, 4.41 along b and 2.27 normal to the ab plane, with a root mean square of 3.90. On their own k-mesh, these sums have 0.27 states per eV and atom at the Fermi level.", "The resistivity times λ is 20.2 × 10⁻¹⁶ Ω m² along b, 20.4 along a and 61.2 normal to the ab plane, with a harmonic mean of 26.2."]}, "run_times": {"this_property": ["r²SCAN+rVV10 single point with band energies, 13 runs (10 atoms, 192 k-points): from 14 s (bands at 88 k-points) to 43 s (bands at 1,178 k-points) on 16 vCPUs (AMD EPYC), summing to 6.9 min.", "BoltzTraP2, band interpolation and Boltzmann transport, 4 runs (10 atoms, 5 bands): from 6 s (88 irreducible k-points) to 19 s (1,696 irreducible k-points) on 4 vCPUs (AMD EPYC), summing to 45 s.", "BoltzTraP2, band interpolation and Boltzmann transport (10 atoms, 5 bands, 4,710 irreducible k-points): 56 s on 32 vCPUs (AMD EPYC).", "Together these used 2.4 vCPU-hours."]}}